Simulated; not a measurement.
{"formula": "Sr2Si", "space_group": "Pnma", "property": "point defect", "of": {"defect": "N on Si's site"}, "method": {"name": "DD-RSH-CAM supercell at one k-point, with the atoms held where r²SCAN left them after a search in PBEsol, and corrected for its size", "program": "VASP 6.6.1, with our DFT code for the band gap and the permittivities, and pydefect 0.10.1 for the correction", "known_error": "Seventeen donors' levels were 0.19 eV from measured ones on average, but the six deeper than 0.1 eV were 0.4 off and the worst 1.7."}, "notes": ["Charges from +1 to −3 were calculated, in a supercell of 48 atoms whose images lie 12.6 Å apart. There, at one mean-value k-point, away from Γ, VASP relaxed 21 defect structures with PBEsol, and then, with r²SCAN, the best at each charge that the defect held. A relaxation stops, often at its first step in the second functional, once it is predicted to gain under 4 meV more in the first or 8 meV in the second, and that gain is counted. One that runs out of steps may have up to 50 meV left. The size correction (after Kumagai and Oba) uses a static permittivity of 22 to 26 by axis.", "VASP then ran DD-RSH-CAM on four of the defect's structures and on the perfect cell, with the atoms held. Those are the states that were stable in r²SCAN or might become so, and the hybrid hasn't tested any other charge. The valence-band top is the perfect cell's highest level, moved by r²SCAN's step from its k-point to the true top, and the gap of 0.8 eV is DD-RSH-CAM's by our DFT code. DD-RSH-CAM's share of exact exchange falls from 100% at short range to 8% at long range, which is the inverse of the crystal's electronic permittivity, and is half way between at 0.4 Å."], "caution": "Some of these results are doubtful; see the notes after them.", "values": {"host_band_gap_eV": 0.76, "stable_charges": [1, 0], "transition_levels": [{"charges": "+1/0", "above_valence_band_eV": 0.58, "below_conduction_band_eV": 0.18}]}, "structure": {"cell": {"a": 8.132, "b": 5.142, "c": 9.58}, "sites": [["Sr", "4c", 0.0187, 0.25, 0.1739], ["Sr", "4c", 0.1506, 0.25, 0.5785], ["Si", "4c", 0.2532, 0.25, 0.8985]], "relaxed_in": "r²SCAN", "starting_structure": "a measured one from the Crystallography Open Database"}, "ground_state": {"method": "r²SCAN", "program": "our DFT code", "energy_above_hull_meV_per_atom": 0, "magnetic_order": "none"}, "notes_on_the_results": {"notes": ["As the Fermi level rises through the gap, the defect's charge goes from +1 to 0. (+1/0) lies 0.58 eV above the valence-band top and 0.18 eV below the conduction-band bottom. No negative state was found to be stable in the gap (though the crossing (0/−1) lies only 0.14 eV inside the conduction band).", "Counting from the valence-band top, the study from r²SCAN's energies, in HSE06's gap of 0.8 eV, has (+1/0) at 0.64 eV. That puts (+1/0) 0.18 eV below HSE06's conduction-band bottom.", "At a charge of +1, it has 5 Sr at 2.48 to 2.55 Å, where Si had 9 Sr at 3.18 to 3.83 Å (of which 5 Sr are now 4.94 to 5.04 Å away), and lies 1.9 Å off the site. At a charge of 0, with one unpaired electron and 45% of the atoms' spin on one N, it has 5 Sr at 2.45 to 2.52 Å, where Si had 9 Sr at 3.18 to 3.83 Å (of which 5 Sr are now 5.00 to 5.22 Å away), and lies 2.1 Å off the site.", "At a charge of 0 it has moved so far that it is really an interstitial beside a vacancy. Only the nearest neighbours are listed, so longer bonds may be left out.", "The remaining notes are on the crystal's structure and ground state.", "At its size, the gap in r²SCAN is typically 20 to 40% too narrow, by our tests, and can be under half the real one."]}, "run_times": {"this_property": ["Our DFT code, r²SCAN DFPT permittivity and Born charges with their ground state (12 atoms, 108 k-points, further k-points of its own for the field's response): 41 s on 16 vCPUs (AMD EPYC).", "Our DFT code, RPA@r²SCAN dielectric matrix at one q-point with its ground state (12 atoms, 2 k-points, 1,671 empty bands, 150 eV screening cutoff): 59 s on 16 vCPUs (AMD EPYC).", "Our DFT code, DD-RSH-CAM single point (12 atoms, 54 k-points): 67 s on 32 vCPUs (AMD EPYC).", "Our DFT code, DD-RSH-CAM's screened stand-in single point with band energies (12 atoms, 54 k-points, bands at 3 k-points): 1.9 min on 32 vCPUs (AMD EPYC).", "Our DFT code, r²SCAN single point (12 atoms, 24 k-points): 4 s on 4 vCPUs (Intel Xeon 6975P-C).", "Our DFT code, HSE06 single point with band energies (12 atoms, 54 k-points, bands at 3 k-points): 86 s on 32 vCPUs (AMD EPYC).", "Our DFT code, r²SCAN single point with band energies (12 atoms, 54 k-points, bands at 4 k-points): 6 s on 4 vCPUs (AMD EPYC 9R45).", "Our DFT code, r²SCAN DFPT Γ-point phonons, permittivity and Born charges with their ground state (12 atoms, 108 k-points, further k-points of its own for the field's response): 5.6 min on 4 vCPUs (Intel Xeon 6975P-C).", "pydefect, finite-size charge corrections, 25 runs: 2 to 4 s each on 4 vCPUs (AMD EPYC), summing to 67 s.", "Its runs, timed or not, include those on the perfect crystal, and the semilocal search for the defect's structures."]}}